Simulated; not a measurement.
{"formula": "YZrSb", "space_group": "P4/nmm", "property": "Mössbauer parameters", "of": {"nucleus": "121Sb"}, "method": {"name": "r²SCAN+rVV10", "program": "dft", "known_error": "In our tests its isomer shifts missed 16 measured ones by 0.5 mm/s on average, and its quadrupole couplings missed 83 measured ones of various elements, three of them Sb's, by 10% in the median."}, "notes": ["The parameters are for atoms at rest. Velocities are for the γ ray of 37.13 keV. The coupling is eQVzz, for the ground level's tabulated quadrupole moment Q of −543 mb (Stone, IAEA, INDC(NDS)-0833, 2021).", "The hyperfine field rests on the calculated magnetic order, leaves out its orbital and dipolar parts, and isn't given as a value. At Sb in Pd₂MnSb it was 15% too large (Phys. Rev. C 13, OSTI 7362589).", "The isomer shift is against InSb, from the density at the nucleus by a straight line that is fitted to the measured shifts of 16 sites. In our tests that line put InSb itself at +0.47 mm/s, and not at zero. How well it ranks similar crystals hasn't been tested.", "Spin–orbit coupling is left out, which can move the gradients at and beside Sb. In our tests it moved some heavy elements' by next to nothing, and Bi's in Bi₂Se₃ by over half.", "The gradients are those of the magnetic state, whose order, uneven filling of the orbitals or slight distortion can give a site a gradient or an asymmetry that the structure's symmetry forbids."], "caution": "The crystal's structure or ground state is in some doubt; see the notes after the results.", "values": {"sites": {"Sb": {"isomer_shift_mm_per_s": 2.18, "quadrupole_coupling_mm_per_s": 0.04, "Vzz_1e21_V_per_m2": -0.101, "asymmetry": 0, "Vzz_axis": "along c (towards a neighbouring Y)", "contact_hyperfine_field_T": null}}}, "structure": {"origin_choice": 2, "cell": {"a": 4.292, "c": 8.232}, "sites": [["Y", "2c", 0.25, 0.25, 0.3538], ["Zr", "2a", 0.75, 0.25, 0], ["Sb", "2c", 0.25, 0.25, 0.7382]], "relaxed_in": "r²SCAN+rVV10", "starting_structure": "a calculated one from the Open Quantum Materials Database"}, "ground_state": {"method": "r²SCAN+rVV10", "program": "dft", "energy_above_hull_meV_per_atom": 0, "magnetic_order": "ferromagnetic", "kind_of_order_is_decided_in_this_method": false}, "notes_on_the_results": {"notes": ["At Sb the calculation gives a contact hyperfine field of −3.8 T, counted as positive along the crystal's net spin moment.", "By Löwdin's projections, Sb's valence shell holds 1.46 s and 3.86 p electrons, of which the p orbital along the axis of Vzz holds 1.30 electrons, and the two across it 1.28 each on average. These counts move charge from anions to cations, so they compare only between sites with like neighbours, and to about 0.03 electron. In our tests an imbalance of under 0.2 electron followed the gradient poorly. In a few test crystals an s electron was worth about −19 mm/s of shift, and a p electron +1.", "The remaining notes are on the crystal's structure and ground state.", "The magnetic order is undecided, since the lowest states are too close to rank with confidence. DFT often gives a metal weak moments that the real one lacks, so this one's may not be real."]}, "run_times": {"this_property": ["r²SCAN+rVV10 single point with electric field gradients, 2 runs (6 atoms, spin-polarised): 25 s (1,210 k-points) and 38 s (2,560 k-points) on 16 vCPUs (AMD EPYC).", "r²SCAN+rVV10 single point (6 atoms, 576 k-points, spin-polarised): 56 s on 4 vCPUs (AMD EPYC).", "Together these used 21 vCPU-minutes."]}}